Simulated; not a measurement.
{"formula": "Cs2PdTeO6", "space_group": "P-3m1", "property": "band gap", "method": {"name": "HSE06, without phonons or spin–orbit coupling, but for the values that name the coupling", "program": "dft", "known_error": "We have no test on such crystals, and in our tests on nine compounds of Pd, Pt or Ir without moments, none an oxide, fluoride or chloride, HSE06 missed the measured gap by 0.3 eV on average, either way."}, "notes": ["If this gap lies between the filled and the empty d levels of Pd, excitations within that shell can absorb light far below it.", "The change that spin–orbit coupling makes to the gap is from HSE06 made self-consistent with it."], "structure": {"cell": {"a": 6.446, "c": 5.348}, "sites": [["Cs", "2d", "1/3", "2/3", 0.2009], ["Pd", "1a", 0, 0, 0], ["Te", "1b", 0, 0, 0.5], ["O", "6i", 0.1321, 0.8679, 0.7386]], "relaxed_in": "r²SCAN", "starting_structure": "a calculated one from the Alexandria database"}, "values": {"band_gap_eV": 3.78, "gap_type": "indirect", "valence_top_at": "Γ", "conduction_bottom_at": "L", "least_direct_gap_eV": 4.03, "least_direct_gap_at": "L", "band_gap_with_spin_orbit_eV": 3.77, "least_direct_gap_with_spin_orbit_eV": 4.02}, "ground_state": {"method": "r²SCAN", "program": "dft", "energy_above_hull_meV_per_atom": 0, "band_gap_eV": 2.48, "band_gap_with_spin_orbit_eV": 2.47, "magnetic_order": "none"}, "run_times": {"this_property": ["HSE06 single point with band energies, 2 runs (10 atoms): 6 s (3×3×3 k-mesh, bands at 1 k-point) and 17 s (60 k-points, bands at 4 k-points) on 16 vCPUs.", "HSE06+SOC single point with band energies (10 atoms, 3×3×3 k-mesh, bands at 1 k-point): 53 s on 16 vCPUs (Intel Xeon).", "Together these used 20 vCPU-minutes."]}}